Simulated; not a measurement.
{"formula": "Ba2NiAs3", "space_group": "Fmmm", "property": "orbital make-up of the electronic states", "method": {"name": "r²SCAN+rVV10, with Löwdin's projections of the states", "program": "our DFT code", "known_error": "In our tests on 61 crystals, our DFT code and VASP agreed within 0.05 eV on a centre and 1 point on a share nine times in ten, but another choice of orbitals often changes a share by 10 to 60% of itself, and typically moves a centre by 0.1 eV, or by 0.3 for an early metal's d and 0.7 for a metal's p."}, "notes": ["Our DFT code projects the states on free atoms' orbitals, made orthogonal by Löwdin's method, and our own script averages over energy, so counts and shares are approximate.", "A shell's centre is the mean energy of the middle 80% of its filled states, over all its element's atoms, and its marks are the means around their 10% and 90% points. Its count includes its share of the bonds, so a formally empty shell has one too.", "Energies are from the Fermi level, and states are counted down to −12 eV, or −17 for Ba 5p, As 4s and As 4p. A shell may have gaps between its marks, so its centre is a mean and needn't be a level. Weight in a distant band can pull a mark far out, and the centre too.", "Densities of states are of both spins, and are converged to about 5%, except beside narrow peaks and in dips. Those at the Fermi level are averaged over about 0.1 eV, so beside a steep edge they take in its tail.", "The rest of the states lies in shells that aren't named, such as most elements' outer s, or in no orbital, as between the atoms. Most metals' empty p shells aren't projected on, so their neighbours' counts and shares take in part of that weight.", "The empty d shell of Ba is projected on for the shares, and not for the counts.", "The d shell of Ba is wide enough to take in part of the neighbours' states, so its weight at the Fermi level can be too high.", "These states are calculated without spin–orbit coupling, which would split Ba 5p."], "structure": {"cell": {"a": 9.25, "b": 9.3, "c": 14.679}, "sites": [["Ba", "8f", 0.25, 0.25, 0.25], ["Ba", "8h", 0, 0.2221, 0], ["Ni", "8i", 0, 0, 0.3312], ["As", "8i", 0, 0, 0.1777], ["As", "16n", 0.2058, 0, 0.4166]], "relaxed_in": "r²SCAN+rVV10", "starting_structure": "a calculated one from the Alexandria database"}, "values": {"filled_shells": {"Ba 5p": {"electrons_per_atom": 6.0, "centre_eV": -13.35, "lower_mark_eV": -13.8, "upper_mark_eV": -12.4}, "Ni 3d": {"electrons_per_atom": 9.0, "centre_eV": -1.59, "lower_mark_eV": -3.0, "upper_mark_eV": -0.5}, "As 4s": {"electrons_per_atom": 1.8, "centre_eV": -10.57, "lower_mark_eV": -13.0, "upper_mark_eV": -7.0}, "As 4p": {"electrons_per_atom": 4.1, "centre_eV": -2.65, "lower_mark_eV": -5.9, "upper_mark_eV": -0.5}}, "states_at_the_fermi_level_per_eV_per_atom": 0.63, "mean_states_per_eV_per_atom_in_ranges_from_the_fermi_level": {"−1.5 to 0 eV": 0.93, "−0.3 to 0 eV": 0.71, "0 to 0.3 eV": 0.5, "0 to 1.5 eV": 0.3}, "shares_at_the_fermi_level_percent": {"As 4p": 50, "Ni 3d": 25, "Ba 5d": 17, "As 4s": 3, "the rest": 5}, "states_at_the_fermi_level_per_eV_per_atom_of_its_element": {"Ba 5d": 0.32, "Ni 3d": 0.97, "As 4s": 0.039, "As 4p": 0.63}}, "ground_state": {"method": "r²SCAN+rVV10", "program": "our DFT code", "energy_above_hull_meV_per_atom": 114, "magnetic_order": "none"}, "notes_on_the_results": {"notes": ["Within 1.5 eV of the Fermi level the density of states, per eV and atom and averaged over about 0.1 eV, is highest (1.60) at −1.25 eV. It stays above half of that from −1.38 to −0.98 eV. Within 1.5 eV of the Fermi level it is lowest (0.14) at +1.05 eV."]}, "run_times": {"this_property": ["Our DFT code, r²SCAN+rVV10 single point with density of states, 2 runs (12 atoms, 6×6×6 k-mesh, 11×11×11 k-mesh for the density of states): 35 to 79 s each on 16 vCPUs.", "Of these, the runs added for the analysis of the shells (methods run: r²SCAN+rVV10) used 21 vCPU-minutes.", "Of these, the runs added for the analysis of the Fermi level (methods run: r²SCAN+rVV10) used 9.3 vCPU-minutes.", "A calculation may also rest on runs that weren't added for it."]}}